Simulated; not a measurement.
{"formula": "RbNpCl5", "space_group": "C2/c", "property": "orbital make-up of the electronic states", "method": {"name": "r²SCAN+U (U = 1 eV on Np), with Löwdin's projections of the states", "program": "dft", "known_error": "We haven't tested it with a U on an f shell, and without a U another choice of orbitals often changes a share by 10 to 60% of itself, and typically moves a centre by 0.1 eV, or by 0.3 for an early metal's d and 0.7 for a metal's p."}, "notes": ["The DFT code projects the states on free atoms' orbitals, made orthogonal by Löwdin's method, and our own script averages over energy, so counts and shares are approximate.", "A shell's centre is the mean energy of the middle 80% of its filled states, over all its element's atoms, and its marks are the means around their 10% and 90% points. Its count includes its share of the bonds, so a formally empty shell has one too.", "Energies are from the valence-band top, and states are counted down to −12 eV, or −17 for Rb 4p, Np 6d and Cl 3p. A shell may have gaps between its marks, so its centre is a mean and needn't be a level. Weight in a distant band can pull a mark far out, and the centre too.", "The U lowers the filled states of the shell that it acts on and raises the empty ones, so these figures depend on its size.", "In reality the 5f states of Np are much changed by spin–orbit coupling and by correlation, which are left out, so their figures are only a rough guide.", "The shares of the highest filled and the lowest empty state are means over any states that are degenerate with them. Those within 0.3 eV can differ, since a flatter band nearby can outweigh that state.", "The rest of the states lies in shells that aren't named, such as most elements' outer s, or in no orbital, as between the atoms. Most metals' empty p shells aren't projected on, so their neighbours' counts and shares take in part of that weight.", "The d shell of Np is wide enough to take in part of the neighbours' states, so its weight in the filled states can be too high.", "These states are calculated without spin–orbit coupling, which would split Rb 4p.", "The remaining notes are on the crystal's structure and ground state.", "The ground state's moments on neptunium are the spins alone, without the orbital moments that spin–orbit coupling brings. The real moments on neptunium, and their order, may be quite different, or they may vanish.", "With spin–orbit coupling a gap in r²SCAN+U is usually too narrow, so it needn't be nearer the real one than the gap without.", "r²SCAN+U can choose the wrong magnetic order, or give one to a crystal that really has none."], "caution": "The crystal's structure or ground state is in some doubt; see the notes after the results.", "values": {"filled_shells": {"Rb 4p": {"electrons_per_atom": 6.0, "centre_eV": -8.92, "lower_mark_eV": -9.0, "upper_mark_eV": -8.9}, "Np 6d": {"electrons_per_atom": 2.1, "centre_eV": null, "lower_mark_eV": null, "upper_mark_eV": -1.6}, "Np 5f": {"electrons_per_atom": 3.8, "centre_eV": -0.93, "lower_mark_eV": -1.8, "upper_mark_eV": -0.1}, "Cl 3p": {"electrons_per_atom": 5.4, "centre_eV": -1.64, "lower_mark_eV": -2.7, "upper_mark_eV": -0.7}}, "shares_within_0.3_eV_of_the_valence_band_top_percent": {"Np 5f": 53, "Cl 3p": 46, "the rest": 1}, "shares_within_0.3_eV_of_the_conduction_band_bottom_percent": {"Np 5f": 84, "Cl 3p": 13, "the rest": 2}, "shares_of_the_highest_filled_state_percent": {"Cl 3p": 51, "Np 5f": 49, "the rest": 1}, "shares_of_the_lowest_empty_state_percent": {"Np 5f": 89, "Cl 3p": 8, "Np 6d": 1, "the rest": 2}}, "structure": {"cell": {"a": 12.164, "b": 8.384, "c": 10.741, "beta": 113.67}, "sites": [["Rb", "4e", 0, 0.4717, 0.25], ["Np", "4a", 0, 0, 0], ["Cl", "4e", 0, 0.061, 0.25], ["Cl", "8f", 0.0885, 0.2834, 1.013], ["Cl", "8f", 0.2093, 0.1207, 0.616]], "relaxed_in": "r²SCAN+U (U = 1 eV on Np)", "starting_structure": "a calculated one from the Alexandria database"}, "ground_state": {"method": "r²SCAN+U", "program": "dft", "energy_above_hull_meV_per_atom": 26, "magnetic_order": "antiferromagnetic"}, "notes_on_the_results": {"notes": ["Part of Np 6d lies far down, among the s bands, which pull its lower mark down to −13.9 eV, and can pull its centre too, which comes out at −4.49 eV, so neither is given as a value.", "The highest energy at which Rb 4p holds most of the states is −8.86 eV, and the next band begins 4.80 eV above that.", "The remaining notes are on the crystal's structure and ground state.", "The electrons with a U may settle in several states, and this is the lowest that a search found in this cell."]}, "run_times": {"this_property": ["r²SCAN+U single point with density of states (14 atoms, 48 k-points, 486-point k-mesh for the density of states, spin-polarised): 3.8 min on 16 vCPUs (Intel Xeon)."]}}